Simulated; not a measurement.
{"formula": "CdS", "space_group": "P6_3mc", "property": "the gap and the moments in a hybrid functional", "method": {"name": "a hybrid functional, starting from the crystal as relaxed in r²SCAN+rVV10", "program": "dft", "settings": {"hybrid": "PBE0"}, "run_in": "PBE0", "as_run": ["The DFT code calculated the crystal as relaxed in r²SCAN+rVV10, with no atom moved, in PBE0, which has 25% exact exchange at every range, with the rest of exchange and correlation from PBE."], "in_general": "Bands and any moments are made self-consistent in the hybrid from the ground state's magnetic order, with atoms held and without spin–orbit coupling. The less a crystal screens, the more exact exchange it needs. In our tests against 125 nonmagnetic solids' measured gaps, HSE06 was mostly nearer where PBE0 gave under 5 eV, which averaged 0.5 too wide. PBE0 was nearer above. Beyond 6.5 eV both fell short. The DFT code gives the levels and the moments, and our own scripts find the band edges among them."}, "notes": ["The DFT code calculated the crystal as relaxed in r²SCAN+rVV10, with no atom moved, in PBE0, which has 25% exact exchange at every range, with the rest of exchange and correlation from PBE."], "structure": {"cell": {"a": 4.146, "c": 6.731}, "sites": [["Cd", "2b", "1/3", "2/3", 0], ["S", "2b", "1/3", "2/3", 0.3773]], "relaxed_in": "r²SCAN+rVV10", "starting_structure": "a measured one from the Crystallography Open Database"}, "values": {"band_gap_by_PBE0_in_eV": 2.87}, "notes_on_the_results": {"notes": ["Band gap (PBE0): 2.87 eV, direct, at Γ. r²SCAN+rVV10's own gap is 1.61 eV, and direct."]}, "run_times": {"this_calculation": ["PBE0 single point (4 atoms, 144 k-points): 24 s on 16 vCPUs (Intel Xeon)."]}}